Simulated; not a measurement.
{"formula": "KPuTe4", "space_group": "P4/nbm", "property": "relaxed structure and formation energy", "method": {"name": "r²SCAN+rVV10", "program": "dft", "known_error": "On compounds of Pa to Cm in our tests, with or without rVV10, it missed over 50 measured formation enthalpies by 0.07 to 0.08 eV per atom and 147 volumes by 2.2% on average."}, "notes": ["A learned potential took the relaxation's first steps, and DFT finished it. No distortion of lower symmetry was looked for, except any that an order of spins or orbitals brings, so the crystal may be unstable against one.", "The values with spin–orbit coupling rest on a further run, with no atom moved and the spins started along c. All the others leave it out. With Pa to Cm we haven't tested the coupling's effect on the formation energy against measurement, and it can differ much between functionals and between programs.", "The hull is built from a list of measured and predicted phases of these elements, in the same method. Most of those were relaxed by a learned potential and then loosely by DFT, which in a few left the potential's cell as it was.", "In our tests the cohesive energies of Th to Cm missed by up to 1 eV per atom.", "The density takes Pu's mass number as 244.", "The formation energy is relative to bcc K, distorted δ-Pu (not its usual form, antiferromagnetic in r²SCAN+rVV10, unlike the real metal) and trigonal Te.", "Our list of phases has no other structure of this formula, so none was compared.", "A partly filled 5f shell has several states in r²SCAN, and a calculation can end in one that is up to 0.1 eV per atom above the lowest, with another gap and another ranking of the magnetic orders.", "The moments on plutonium are the spins alone, without the orbital moment, which opposes the spin and is usually as large or larger. The real moments on plutonium, and their order, may be quite different, or they may vanish. With five 5f electrons plutonium's real moment is about 1 μB at most, and with six it is zero, so a larger spin here doesn't mean a larger real moment.", "Plutonium has no stable isotope, so this crystal is radioactive.", "Its gap is called direct or indirect in the zone of the magnetic cell, which is twice as large as the crystal's primitive cell and folds its bands.", "With moments on an open 5f shell, the gap in r²SCAN+rVV10 was typically one to two thirds of HSE06's in our tests, both without spin–orbit coupling, which may narrow them.", "With spin–orbit coupling a gap in r²SCAN+rVV10 is usually too narrow, so it needn't be nearer the real one than the gap without.", "r²SCAN+rVV10 can choose the wrong magnetic order, or give one to a crystal that really has none."], "caution": "Some of these results are doubtful; see the notes after them.", "values": {"formation_energy_eV_per_atom": -0.998, "energy_above_hull_meV_per_atom": 0, "cohesive_energy_eV_per_atom": 3.44, "band_gap_eV": 0.52, "gap_is_direct": true, "least_direct_gap_eV": 0.52, "density_g_per_cm3": 6.41, "volume_Å3_per_atom": 34.28, "magnetic_order": "antiferromagnetic", "kind_of_order_is_decided_in_this_method": true, "net_moment_μB_per_formula_unit": 0.0, "formation_energy_with_spin_orbit_eV_per_atom": -0.977, "band_gap_with_spin_orbit_eV": 0.42, "dimensions_of_bonding": 3, "is_polar": false, "nearest_neighbours_Å": {"Te–Te": 2.79, "Pu–Te": 3.25, "K–Te": 3.61}, "neighbours": {"K": "8 Te at 3.61 Å", "Pu": "8 Te at 3.25 Å [PuTe₈ square antiprism]", "Te": "1 Te at 2.79 Å, 2 Pu at 3.25 Å and 2 K at 3.61 Å"}, "lowest_mixture_of_other_formulas": [{"formula": "PuTe3", "space_group": "Cmcm", "share_of_atoms": 0.533, "formation_energy_eV_per_atom": -0.963, "structure_is_from": "the Materials Project"}, {"formula": "K2Te3", "space_group": "Pnma", "share_of_atoms": 0.333, "formation_energy_eV_per_atom": -0.858, "structure_is_from": "the Materials Project"}, {"formula": "KPuTe2", "space_group": "R-3m", "share_of_atoms": 0.133, "formation_energy_eV_per_atom": -1.457, "structure_is_from": "Alexandria"}], "energy_above_that_mixture_meV_per_atom": -4}, "structure": {"origin_choice": 2, "cell": {"a": 6.883, "c": 8.682}, "sites": [["K", "2a", 0.25, 0.25, 0], ["Pu", "2b", 0.25, 0.25, 0.5], ["Te", "8m", 0.1067, 0.8933, 0.2835]], "relaxed_in": "r²SCAN+rVV10", "before_relaxation": {"source": "a calculated one from the Alexandria database", "space_group": "P4/nbm", "origin_choice": 2, "cell": {"a": 6.826, "c": 9.016}, "sites": [["K", "2a", 0.25, 0.25, 0], ["Pu", "2b", 0.25, 0.25, 0.5], ["Te", "8m", 0.1023, 0.8977, 0.2899]]}}, "notes_on_the_results": {"notes": ["Through its 8 Te, Pu shares edges with 4 Pu. That count leaves out K.", "Spin–orbit coupling changes the gap by at most a third, and on average narrows the direct gaps by under a third of the least one, so the bands are taken not to be inverted by it. Its band edges weren't searched for again with spin–orbit coupling, so its gap with that may be too wide."]}, "run_times": {"relaxation_and_ground_state": ["The learned potential PET-OMat, first guess at the structure, which DFT may not use (12 atoms): 7 s on 4 vCPUs (AMD EPYC).", "r²SCAN+rVV10 single point, 4 runs (12 atoms, 36 k-points, spin-polarised): from 50 s (light settings) to 84 s on 4 vCPUs (Intel Xeon), summing to 4.6 min.", "r²SCAN+rVV10 single point, 19 runs (spin-polarised): from 18 s (12 atoms, 100 k-points, light settings) to 17 min (24 atoms, 48 k-points, light settings) on 16 vCPUs, summing to 79 min.", "r²SCAN+rVV10 relaxation, 7 runs (spin-polarised): from 2.0 min (12 atoms, 96 k-points, 4 steps) to 15 min (24 atoms, 54 k-points, 4 steps) on 16 vCPUs (Intel Xeon), summing to 50 min.", "r²SCAN+rVV10 relaxation (24 atoms, 36 k-points, spin-polarised, 4 steps): 6.1 min on 32 vCPUs (Intel Xeon).", "r²SCAN+rVV10 single point with band energies, 3 runs (24 atoms, spin-polarised): from 4.6 min (16 k-points, bands at 12 k-points) to 12 min (54 k-points, bands at 45 k-points) on 16 vCPUs (Intel Xeon), summing to 28 min.", "r²SCAN+rVV10+SOC single point with band energies (24 atoms, 16 k-points, bands at 12 k-points): 38 min on 32 vCPUs (Intel Xeon).", "Together these used 66 vCPU-hours."]}}